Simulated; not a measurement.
{"title": "AsH₃(g) → AsH₂* + H*, at the two atoms of one dimer (bare Ga and bare As) on GaAs(001)-c(4×4)α", "sort": "dissociative adsorption", "process": "epitaxy on GaAs from the vapour, or its doping, pretreatment or contamination", "equation": "AsH₃(g) → AsH₂* + H*", "surface": "GaAs(001)-c(4×4)α: blocks of three Ga–As dimers on a whole layer of As. It is clean. The site is the two atoms of one dimer (Ga and As), which are bare. That dimer is the middle one of its block. In the equation, * marks a group on the surface.", "molecules": ["arsine"], "series": [{"series": "dissociative adsorption, as the face changes (reaction: AsH₃(g) → AsH₂* + H*; crystal: GaAs; cover of the other sites: none)", "what_changes": "the face", "here": "(001)-c(4×4)α, at the two atoms of one dimer (bare Ga and bare As)"}, {"series": "dissociative adsorption, as the reaction changes (crystal: GaAs; face: (001)-c(4×4)α; cover of the other sites: none; at the two atoms of one dimer (bare Ga and bare As))", "what_changes": "the reaction", "here": "AsH₃(g) → AsH₂* + H*"}], "method": {"slab": "The slab has 8 atomic layers, and was built at the bulk's r²SCAN+rVV10 lattice constants. Its lowest two layers are held, as is the underside's ending of H on three dangling bonds in four. The top's reconstruction and cover were chosen, and weren't tested against others. For this record DFT relaxed all but the 28 held atoms of the slab's 74 (Ga₂₇As₃₅H₁₂), in a periodic cell of 11.30 by 11.30 Å at 90° (1.28 nm²) that is 27.5 Å high.", "dft": "Plane-wave PAW DFT in our DFT code, with a cutoff of 510 eV (around which the plane waves fade out), a 2×2 mesh of k-points shifted from Γ by 0.5 and 0.5 of a step, Gaussian smearing of 0.02 eV and a dipole correction. Each gas is one molecule in a box, at the same cutoff. Structures were converged on r²SCAN+rVV10's own forces, to 0.03 eV/Å unless a doubt says otherwise, by our optimiser, in which a learned potential only chooses the next point. Each energy is then a single point with a search for lower electronic states, magnetic ones included. The values in HSE06-D3(BJ), rev-vdW-DF2 and RPBE are such single points on r²SCAN+rVV10's structures, and not those methods' own minima or saddles. RPBE has no dispersion term, so can put a state that dispersion binds, as it does a large adsorbed molecule, far too high.", "search": "Paths were searched with the potential PET-MAD (PET-MAD-S 1.6, learned from r²SCAN without spin), with D3(BJ) added. From 2 choices of reacting atoms it relaxed 107 poses with the bonds half made, tried to climb from 18 of them to saddles, and drove the bonds from 10 other starts, and found 22 paths, repeats included. The choices were of these sorts: AsH₂ goes to the Ga atom and H to the As atom; AsH₂ goes to the As atom and H to the Ga atom. 5 of the lowest paths were then tried in DFT. The record gives one that runs downhill from the gas if there is one, and otherwise the lowest, preferring those without side reactions. Each saddle has a negative curvature in DFT, and was followed down on both sides. A lower path, or another reaction altogether, may exist. Any barrier between the gas and the path's start wasn't searched for in DFT.", "zero_point_terms": "They are harmonic, from the vibrations of 10 atoms at and around the reacting bonds, with all the others held. Each is for r²SCAN+rVV10's own states, and needn't suit a method whose value is between others.", "warnings": "The optimiser's points go through the program's interface for dynamics, which can warn of a trajectory's energy whenever the search jumps to an unrelated structure. A real change of electronic state at a given structure shows against its single point, and is then listed as a doubt."}, "known_errors": ["This sort of step missed our check against measurements. Against 3 measured activation energies of hydrides' and HCl's sticking on Si(001) and Ge(001), with zero-point terms added and the lowest of our mechanisms for each, r²SCAN+rVV10 was off by 0.33 eV on average (98% of their mean size), and too low in each. On the same structures the error was 0.26 eV (77%) in HSE06-D3(BJ), 0.21 eV (62%) in rev-vdW-DF2, 0.19 eV (57%) in RPBE. An apparent activation energy of sticking is only a rough measure of the saddle's energy from the gas.", "In 94 random steps of this kind, a second search with two to four times the tries found a path more than 0.1 eV lower, or one with no barrier, in 6, where barriers averaged 1.0 eV. Six slower ones hadn't ended, and neither search can find a mechanism that wasn't among its routes.", "On our structures, mostly of non-metals, VASP's single points repeated 133 of r²SCAN+rVV10's barriers to 0.008 eV on average (1% of their mean size), and 159 reaction energies to 0.012 eV (1%). A finer k-mesh moved such values by under 0.01 eV on average (under 1%), and by 0.17 eV at most.", "Energies are electronic ones, extrapolated to no smearing, with no zero-point, thermal or entropy terms and no spin–orbit coupling. They hold for this slab and coverage, and the slab's size wasn't varied for this case."], "reacting_bonds": {"site_and_mechanism": "AsH₂ goes to the Ga atom and H to the As atom", "bonds_to_form": ["As75–Ga4", "H76–As6"], "bonds_to_break": ["As75–H76"]}, "outcome": "One saddle was found on the path.", "values": [{"quantity": "barrier", "definition": "The energy of the saddle less that of the path's start.", "eV": {"r²SCAN+rVV10": 1.18, "HSE06-D3(BJ)": 1.22, "rev-vdW-DF2": 1.15, "RPBE": 1.17}, "agreement": "The slab's 3 methods with dispersion span 0.07 eV, or 6% of r²SCAN+rVV10's value.", "zero_point_term_to_add_eV": {"r²SCAN+rVV10": -0.1}}, {"quantity": "saddle's energy from the gas", "definition": "The energy of the saddle less that of the reactants apart. It's negative where the saddle lies below the gas's level.", "eV": {"r²SCAN+rVV10": 0.53, "HSE06-D3(BJ)": 0.42, "rev-vdW-DF2": 0.66, "RPBE": 1.05}, "agreement": "The slab's 3 methods with dispersion agree on the sign, and span 0.24 eV, or 45% of r²SCAN+rVV10's value. RPBE, without dispersion, has the same sign as r²SCAN+rVV10.", "zero_point_term_to_add_eV": {"r²SCAN+rVV10": -0.05}}, {"quantity": "reverse barrier", "definition": "The energy of the saddle less that of the path's end.", "eV": {"r²SCAN+rVV10": 1.19, "HSE06-D3(BJ)": 1.23, "rev-vdW-DF2": 1.15, "RPBE": 1.21}, "agreement": "The slab's 3 methods with dispersion span 0.08 eV, or 7% of r²SCAN+rVV10's value.", "zero_point_term_to_add_eV": {"r²SCAN+rVV10": -0.08}}, {"quantity": "adsorption energy", "definition": "The energy of the path's start less that of the reactants apart. It's negative where the gas binds, before it reacts. Only places near the reacting sites were searched.", "eV": {"r²SCAN+rVV10": -0.64, "HSE06-D3(BJ)": -0.8, "rev-vdW-DF2": -0.48, "RPBE": -0.12}, "agreement": "The slab's 3 methods with dispersion agree on the sign, and span 0.32 eV, or 50% of r²SCAN+rVV10's value. RPBE, without dispersion, has the same sign as r²SCAN+rVV10.", "zero_point_term_to_add_eV": {"r²SCAN+rVV10": 0.06}}, {"quantity": "reaction energy", "definition": "The energy of the path's end less that of the reactants apart. It's negative where the step releases energy. The product is the minimum in which this path ends, and may not be the lowest.", "eV": {"r²SCAN+rVV10": -0.65, "HSE06-D3(BJ)": -0.8, "rev-vdW-DF2": -0.49, "RPBE": -0.16}, "agreement": "The slab's 3 methods with dispersion agree on the sign, and span 0.31 eV, or 48% of r²SCAN+rVV10's value. RPBE, without dispersion, has the same sign as r²SCAN+rVV10.", "zero_point_term_to_add_eV": {"r²SCAN+rVV10": 0.04}}], "rate_constants": {"about": "log₁₀ of rates in s⁻¹ over one saddle at one site, by harmonic transition-state theory. Each takes its method's energies, and r²SCAN+rVV10's quantum vibrations of the atoms that the zero-point terms cover, with those under 50 cm⁻¹ raised to that. The spread is that of the methods with dispersion. It isn't the whole error, since tunnelling, other paths, anharmonic motion and the other atoms' entropy are left out. None is given where a barrier is too low for the theory, or from a molecule that the method binds by under 3kT. They haven't been checked against measurements, and aren't rates of growth or etching.", "tables": [{"of": "From the gas over the saddle. It's for a free site and an ideal gas at 1 Torr, and holds while adsorbed molecules mostly desorb again. None is given where they would mostly fill the site.", "rates": [{"celsius": 400, "log10_per_second": {"r²SCAN+rVV10": -1.5, "HSE06-D3(BJ)": -0.6, "rev-vdW-DF2": -2.4, "RPBE": -5.3}, "spread_in_decades": 1.8}, {"celsius": 550, "log10_per_second": {"r²SCAN+rVV10": -0.7, "HSE06-D3(BJ)": 0.0, "rev-vdW-DF2": -1.4, "RPBE": -3.8}, "spread_in_decades": 1.4}, {"celsius": 700, "log10_per_second": {"r²SCAN+rVV10": -0.1, "HSE06-D3(BJ)": 0.5, "rev-vdW-DF2": -0.7, "RPBE": -2.7}, "spread_in_decades": 1.2}]}, {"of": "From the path's start over the saddle. The molecule can desorb instead, so this doesn't rank gases by how readily they react.", "rates": [{"celsius": 400, "log10_per_second": {"r²SCAN+rVV10": 4.4, "HSE06-D3(BJ)": 4.1, "rev-vdW-DF2": 4.7, "RPBE": null}, "spread_in_decades": 0.6}, {"celsius": 550, "log10_per_second": {"r²SCAN+rVV10": 6.0, "HSE06-D3(BJ)": 5.7, "rev-vdW-DF2": 6.1, "RPBE": null}, "spread_in_decades": 0.4}, {"celsius": 700, "log10_per_second": {"r²SCAN+rVV10": 7.0, "HSE06-D3(BJ)": 6.8, "rev-vdW-DF2": 7.2, "RPBE": null}, "spread_in_decades": 0.4}]}, {"of": "Backwards from the path's end over the saddle.", "rates": [{"celsius": 400, "log10_per_second": {"r²SCAN+rVV10": 4.4, "HSE06-D3(BJ)": 4.1, "rev-vdW-DF2": 4.7, "RPBE": 4.3}, "spread_in_decades": 0.6}, {"celsius": 550, "log10_per_second": {"r²SCAN+rVV10": 6.0, "HSE06-D3(BJ)": 5.7, "rev-vdW-DF2": 6.2, "RPBE": 5.8}, "spread_in_decades": 0.5}, {"celsius": 700, "log10_per_second": {"r²SCAN+rVV10": 7.0, "HSE06-D3(BJ)": 6.8, "rev-vdW-DF2": 7.3, "RPBE": 6.9}, "spread_in_decades": 0.5}]}]}, "states": {"about": "All of these are r²SCAN+rVV10's, unless a key names another method. An atom's number is its place in the cell, and a bonded neighbour is any atom within about 1.3 times the sum of the covalent radii, which at a saddle can be a mere contact. Energies count from the surface before the step, with any arriving gas far away. An imaginary wavenumber is from DFT's curvature along a direction that the optimiser's model gave, so its size is a lower limit. Stiff vibrations are the harmonic ones above 1300 cm⁻¹, of the atoms around the reacting bonds alone. Bader's charges are left out where their basins were doubtful, and on a slab with covalent bonds between like atoms, where their signs can mislead. Löwdin's are on another scale, and are too positive by the electrons that their orbitals miss, as their mean shows. A slab's gap and edges are those of the whole thin slab at its k-points, surface states and underside included, so they aren't the material's own. Those points omit Γ, so they can overstate even the slab's gap, and serve only to compare states. Where a molecule has no bound empty level, its LUMO is a state of its box. The dipole is the whole cell's, and is positive where its positive end is on top.", "in_order": [{"state": "the surface before the step", "is": "a minimum", "bonded_neighbours_Å": {"Ga4": "As10 2.40, As11 2.40, As6 2.47", "As6": "Ga4 2.47, As12 2.50, As14 2.51"}, "loewdin_charges_e": {"Ga4": 0.25, "As6": 0.02, "mean of all atoms": 0.03}, "gap_eV": {"r²SCAN+rVV10": 1.15, "HSE06-D3(BJ)": 1.59}, "band_edges_from_the_vacuum_eV": {"r²SCAN+rVV10": {"highest_filled": -4.95, "lowest_empty": -3.79}, "HSE06-D3(BJ)": {"highest_filled": -5.14, "lowest_empty": -3.54}}, "dipole_e_Å": -0.17}, {"state": "the arriving gas", "is": "a molecule of AsH₃", "lengths_Å": {"As75–H76": 1.52}, "stiff_vibrations_per_cm": [2189, 2204, 2204], "bonded_neighbours_Å": {"As75": "H78 1.52, H77 1.52, H76 1.52", "H76": "As75 1.52"}, "loewdin_charges_e": {"As75": 0.09, "H76": 0.03, "mean of all atoms": 0.04}, "homo_lumo_gap_eV": {"r²SCAN+rVV10": 6.79, "HSE06-D3(BJ)": 6.85}}, {"state": "the path's start", "is": "a minimum", "energy_eV": -0.64, "lengths_Å": {"As75–Ga4": 2.6, "H76–As6": 4.81, "As75–H76": 1.51}, "stiff_vibrations_per_cm": [2222, 2247, 2261], "bonded_neighbours_Å": {"Ga4": "As10 2.43, As11 2.43, As6 2.49, As75 2.60", "As6": "Ga4 2.49, As14 2.50, As12 2.50", "As75": "H77 1.50, H78 1.50, H76 1.51, Ga4 2.60", "H76": "As75 1.51"}, "loewdin_charges_e": {"Ga4": 0.09, "As6": -0.01, "As75": 0.35, "H76": 0.05, "mean of all atoms": 0.03}, "gap_eV": {"r²SCAN+rVV10": 1.16, "HSE06-D3(BJ)": 1.6}, "dipole_e_Å": 0.32}, {"state": "the saddle", "is": "a saddle", "energy_eV": 0.53, "lengths_Å": {"As75–Ga4": 2.48, "H76–As6": 1.81, "As75–H76": 1.85}, "angles_deg": {"H76–As75–Ga4": 79, "As75–H76–As6": 122}, "imaginary_wavenumber_per_cm": 830, "stiff_vibrations_per_cm": [2165, 2246], "bonded_neighbours_Å": {"Ga4": "As11 2.41, As10 2.42, As75 2.48, As6 2.53", "As6": "H76 1.81, As12 2.48, As14 2.48, Ga4 2.53", "As75": "H78 1.50, H77 1.51, H76 1.85, Ga4 2.48", "H76": "As6 1.81, As75 1.85"}, "loewdin_charges_e": {"Ga4": 0.09, "As6": 0.03, "As75": 0.12, "H76": 0.07, "mean of all atoms": 0.03}, "gap_eV": {"r²SCAN+rVV10": 1.05, "HSE06-D3(BJ)": 1.49}, "dipole_e_Å": 0.09}, {"state": "the path's end", "is": "a minimum", "energy_eV": -0.65, "lengths_Å": {"As75–Ga4": 2.42, "H76–As6": 1.51, "As75–H76": 4.07}, "stiff_vibrations_per_cm": [2162, 2166, 2174], "bonded_neighbours_Å": {"Ga4": "As75 2.42, As11 2.45, As10 2.45, As6 2.62", "As6": "H76 1.51, As14 2.47, As12 2.47, Ga4 2.62", "As75": "H77 1.52, H78 1.52, Ga4 2.42", "H76": "As6 1.51"}, "loewdin_charges_e": {"Ga4": 0.14, "As6": 0.21, "As75": -0.01, "H76": 0.06, "mean of all atoms": 0.03}, "gap_eV": {"r²SCAN+rVV10": 1.04, "HSE06-D3(BJ)": 1.49}, "dipole_e_Å": -0.15}]}, "structures": {"about": "Positions in Å of the reacting groups and the atoms that hold them, with the vacuum along +z. The slab is periodic in its plane, so two bonded atoms may be printed a cell apart. The minima and saddles are r²SCAN+rVV10's.", "the path's start": "Ga4 6.45 6.45 16.37; As6 8.18 8.18 16.78; As10 7.14 4.33 15.42; As11 4.33 7.14 15.41; As12 9.84 7.10 15.26; As14 7.10 9.84 15.26; As75 5.49 5.56 18.62; H76 6.30 4.81 19.65; H77 4.43 4.52 18.37; H78 4.71 6.44 19.56", "the saddle": "Ga4 6.32 6.32 16.52; As6 8.11 8.10 16.55; As10 7.13 4.32 15.44; As11 4.32 7.13 15.44; As12 9.92 7.05 15.23; As14 7.05 9.93 15.23; As75 6.69 6.55 18.96; H76 7.98 7.70 18.31; H77 6.59 5.39 19.92; H78 5.62 7.44 19.53", "the path's end": "Ga4 6.19 6.19 16.77; As6 8.03 8.03 16.46; As10 7.12 4.36 15.43; As11 4.36 7.12 15.43; As12 9.93 7.05 15.21; As14 7.05 9.93 15.21; As75 6.02 5.88 19.16; H76 8.63 8.63 17.71; H77 4.68 5.18 18.97; H78 5.33 7.23 19.32"}, "run_times": ["relaxations with the learned potential PET-MAD and D3(BJ) (74 atoms): 33 s on 8 vCPUs (Intel Xeon).", "search for the step's paths with the learned potential PET-MAD and D3(BJ) (78 atoms): 833 s on 16 vCPUs (Intel Xeon).", "r²SCAN+rVV10 relaxation in our DFT code, with the learned potential PET-MAD choosing the steps, 4 runs (74 to 78 atoms): 62 to 221 s each on 16 vCPUs (AMD EPYC, Intel Xeon).", "r²SCAN+rVV10 single point in our DFT code, with a search for lower electronic states, 7 runs (74 to 78 atoms): 127 to 492 s each on 16 vCPUs (AMD EPYC, Intel Xeon).", "r²SCAN+rVV10 relaxation of a molecule in our DFT code, with the learned potential PET-MAD choosing the steps (4 atoms): 14 s on 8 vCPUs (AMD EPYC).", "r²SCAN+rVV10 single point of a molecule in our DFT code, with a search for lower electronic states (4 atoms): 15 s on 8 vCPUs (AMD EPYC).", "r²SCAN+rVV10 search for saddles and their ends in our DFT code, with the learned potential PET-MAD choosing the steps (78 atoms): 5,101 s on 16 vCPUs (Intel Xeon).", "rev-vdW-DF2 single point of a molecule in our DFT code, with a search for lower electronic states (4 atoms): 11 s on 8 vCPUs (AMD EPYC).", "RPBE single point of a molecule in our DFT code, with a search for lower electronic states (4 atoms): 7 s on 8 vCPUs (AMD EPYC).", "HSE06-D3(BJ) single point of a molecule in our DFT code, with a search for lower electronic states (4 atoms): 12 s on 8 vCPUs (AMD EPYC).", "rev-vdW-DF2 single point in our DFT code, with a search for lower electronic states (74 atoms): 117 s on 16 vCPUs (AMD EPYC).", "RPBE single point in our DFT code, with a search for lower electronic states (74 atoms): 122 s on 16 vCPUs (AMD EPYC).", "HSE06-D3(BJ) single point in our DFT code, with a search for lower electronic states (74 atoms): 1,035 s on 16 vCPUs (Intel Xeon).", "rev-vdW-DF2 single points on 3 structures in our DFT code, with a search for lower electronic states (78 atoms): 997 s on 16 vCPUs (Intel Xeon).", "RPBE single points on 3 structures in our DFT code, with a search for lower electronic states (78 atoms): 565 s on 16 vCPUs (Intel Xeon).", "HSE06-D3(BJ) single points on 3 structures in our DFT code, with a search for lower electronic states (78 atoms): 76 s on one H100.", "r²SCAN+rVV10 force constants by finite differences in our DFT code, 4 runs (74 to 78 atoms): 551 to 1,175 s each on 16 vCPUs (AMD EPYC, Intel Xeon).", "r²SCAN+rVV10 force constants by finite differences in our DFT code (4 atoms): 38 s on 8 vCPUs (AMD EPYC)."]}